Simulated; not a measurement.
{"material": "amorphous Al₁O₀.₃₃N₀.₇₈ on Ge", "family": "amorphous insulators on silicon, germanium and other cubic channels", "design": {"channel": "Ge", "host": "Al", "guest": null, "share": 0.1, "nitrogen": 0.7}, "what": "one periodic stack of amorphous Al₁O₀.₃₃N₀.₇₈ and Ge(001), with two interfaces", "formula": "Al82Ge88N72O31", "method": "A stack is periodic, with two abrupt interfaces on Ge(001), and has no native oxide, interlayer, hydrogen or fixed charge. The insulator has just enough extra anions to take the electrons of the faces' cut bonds. The insulator was melted and quenched between the faces by the learned potential PET-MAD, with every mass set to 25 u, under restraints that keep the channel whole, its back bonds free of anions, the anions apart and the film unpolarised. Then r²SCAN relaxed it for up to about eight steps at one k-point, with the channel's inner planes held, and lined up the two sides by the potentials at their atoms. The insulator's edges are medians over 6 cells of the glass alone, which PET-MAD quenched and r²SCAN relaxed. They are from PBE0 with 1/ε∞ of exact exchange, in one snapshot of PET-MAD's zero-point and 300 K vibrations. The channel's edges are HSE06's at r²SCAN's lattice, with the valence edge raised as spin–orbit coupling raises r²SCAN's. The code is our DFT code, but for the channel's lattice and spin–orbit shift and the glass's ε∞, which are VASP's.", "check_against_measurements": {"summary": "This method failed its check, against internal photoemission from one group on 12 channels and photoemission from seven groups on silicon. Between channels, a change in the insulator's conduction edge over the channel's valence edge was 0.68 eV off (root mean square), where 0.5 was allowed and predicting no change gives 0.70. A change of insulator was 0.69 eV off for electrons, against 0.64, and 0.87 for holes, against 0.92. Without silica, both were about twice as far off as predicting no change. Against internal photoemission, the conduction edges of insulators other than silica lay 0.5 eV too low on silicon, on average, and 0.5 eV too high on germanium. Barriers for holes were 0.7 eV too high on average, and Al₂O₃'s and HfO₂'s on silicon 0.9 to 2.3 eV too high. Nine of the alloy channels weren't compared, SiGe among them. The channel's gap, which the barrier for electrons subtracts, is unchecked, as are the density, the permittivity and the bonds.", "properties": {}}, "caveats": ["The potential feels no long-range field, and it sets where the ions near the interface end up, and so the interface's dipole. Melting eight pairs again in r²SCAN moved their mean barriers by up to 0.7 eV, and the standard errors leave that out.", "A stack has a gap if r²SCAN gives it over 0.3 eV at its one k-point. The others are averaged in, and the mean is unsound if they are the majority.", "By our own rule, a cell is partly crystallised if its cations' strongest Bragg peak is over half a perfect crystal's. Glassy ones have 0.15 to 0.4 of it, and some lie between.", "The hybrid's gaps of these glasses can miss those of real films by about 2 eV either way. Silica's is 9.9 eV against a measured 8.9 (Afanas'ev and Stesmans, 2000)."], "this_stack": {"electron_barrier_ev": 1.674, "hole_barrier_ev": 2.071, "r2scan_gap_at_one_k_point_ev": 0.456}, "mean_of_all_stacks": {"electron_barrier_ev": null, "hole_barrier_ev": null, "percent_with_a_gap": 10.0}, "partly_crystallised": false, "strongest_bragg_peak_of_the_cations": 0.165, "mean_atom_of_the_channel_faces": {"bonds_to_insulator_anions": 1.875, "bonds_to_insulator_cations": 0.312, "bonds_along_the_face": 0.0, "share_with_under_four_bonds": 0.125}, "largest_force_left_ev_angstrom": 0.098, "quench_ps": 13.8, "structure_from_learned_potential": {"lattice_angstrom": [[11.361, 0.0, 0.0], [0.0, 11.361, 0.0], [0.0, 0.0, 33.599]], "sites_fractional": [["Ge", 0.0051, 0.0136, 0.4405], ["Ge", 0.2909, 0.2839, 0.4111], ["Ge", 0.059, 0.5533, 0.4257], ["Ge", 0.252, 0.7616, 0.4185], ["Ge", 0.4663, 0.9482, 0.4259], ["Ge", 0.7448, 0.2809, 0.4195], ["Ge", 0.4851, 0.4998, 0.4052], ["Ge", 0.7167, 0.6734, 0.4349], ["Ge", 0.127, 0.3872, 0.3811], ["Ge", 0.3804, 0.1102, 0.3817], ["Ge", 0.1042, 0.8815, 0.3843], ["Ge", 0.3663, 0.6409, 0.3721], ["Ge", 0.6196, 0.3728, 0.3705], ["Ge", 0.8812, 0.1314, 0.39], ["Ge", 0.6306, 0.8516, 0.3886], ["Ge", 0.8808, 0.6244, 0.3854], ["Ge", 0.9989, 0.2514, 0.3411], ["Ge", 0.2403, 0.9972, 0.3403], ["Ge", 0.9941, 0.7512, 0.3396], ["Ge", 0.2493, 0.5021, 0.3355], ["Ge", 0.4937, 0.2388, 0.3359], ["Ge", 0.7514, 0.9991, 0.3451], ["Ge", 0.5087, 0.7562, 0.3369], ["Ge", 0.7587, 0.5042, 0.3377], ["Ge", 0.125, 0.125, 0.2959], ["Ge", 0.375, 0.375, 0.2959], ["Ge", 0.125, 0.625, 0.2959], ["Ge", 0.375, 0.875, 0.2959], ["Ge", 0.625, 0.125, 0.2959], ["Ge", 0.875, 0.375, 0.2959], ["Ge", 0.625, 0.625, 0.2959], ["Ge", 0.875, 0.875, 0.2959], ["Ge", 0.0, 0.0, 0.2536], ["Ge", 0.25, 0.25, 0.2536], ["Ge", 0.0, 0.5, 0.2536], ["Ge", 0.25, 0.75, 0.2536], ["Ge", 0.5, 0.0, 0.2536], ["Ge", 0.75, 0.25, 0.2536], ["Ge", 0.5, 0.5, 0.2536], ["Ge", 0.75, 0.75, 0.2536], ["Ge", 0.125, 0.375, 0.2113], ["Ge", 0.375, 0.125, 0.2113], ["Ge", 0.125, 0.875, 0.2113], ["Ge", 0.375, 0.625, 0.2113], ["Ge", 0.625, 0.375, 0.2113], ["Ge", 0.875, 0.125, 0.2113], ["Ge", 0.625, 0.875, 0.2113], ["Ge", 0.875, 0.625, 0.2113], ["Ge", 0.0, 0.25, 0.1691], ["Ge", 0.25, 0.0, 0.1691], ["Ge", 0.0, 0.75, 0.1691], ["Ge", 0.25, 0.5, 0.1691], ["Ge", 0.5, 0.25, 0.1691], ["Ge", 0.75, 0.0, 0.1691], ["Ge", 0.5, 0.75, 0.1691], ["Ge", 0.75, 0.5, 0.1691], ["Ge", 0.125, 0.125, 0.1268], ["Ge", 0.375, 0.375, 0.1268], ["Ge", 0.125, 0.625, 0.1268], ["Ge", 0.375, 0.875, 0.1268], ["Ge", 0.625, 0.125, 0.1268], ["Ge", 0.875, 0.375, 0.1268], ["Ge", 0.625, 0.625, 0.1268], ["Ge", 0.875, 0.875, 0.1268], ["Ge", 0.997, 0.007, 0.085], ["Ge", 0.2491, 0.2505, 0.0833], ["Ge", 0.9973, 0.5102, 0.0814], ["Ge", 0.2481, 0.752, 0.0864], ["Ge", 0.5126, 0.9961, 0.083], ["Ge", 0.7465, 0.2543, 0.0831], ["Ge", 0.5079, 0.4947, 0.085], ["Ge", 0.754, 0.7476, 0.0825], ["Ge", 0.1315, 0.3894, 0.0408], ["Ge", 0.3883, 0.129, 0.0443], ["Ge", 0.1389, 0.8947, 0.047], ["Ge", 0.3873, 0.6337, 0.0496], ["Ge", 0.6361, 0.3851, 0.0377], ["Ge", 0.8769, 0.1356, 0.0417], ["Ge", 0.6527, 0.8831, 0.0373], ["Ge", 0.8894, 0.6504, 0.0343], ["Ge", 0.9893, 0.2778, 0.0006], ["Ge", 0.2847, 0.9875, 0.003], ["Ge", 0.0171, 0.8145, 0.9954], ["Ge", 0.2821, 0.506, 0.0044], ["Ge", 0.4807, 0.2767, 0.0005], ["Ge", 0.8004, 0.9981, 0.9909], ["Ge", 0.4864, 0.7746, 0.0062], ["Ge", 0.773, 0.5057, 0.9937], ["N", 0.5322, 0.5223, 0.7163], ["N", 0.5558, 0.6979, 0.8755], ["O", 0.1653, 0.9984, 0.8118], ["Al", 0.0806, 0.0096, 0.5574], ["Al", 0.8969, 0.5652, 0.5036], ["N", 0.5199, 0.4594, 0.5122], ["O", 0.0313, 0.7999, 0.8179], ["Al", 0.4483, 0.9377, 0.7075], ["Al", 0.1387, 0.5298, 0.7109], ["Al", 0.0411, 0.4009, 0.5143], ["Al", 0.2833, 0.9221, 0.7917], ["Al", 0.0994, 0.6238, 0.944], ["Al", 0.1485, 0.6163, 0.5032], ["Al", 0.6787, 0.4721, 0.6921], ["N", 0.8134, 0.7566, 0.5904], ["N", 0.3735, 0.9726, 0.5268], ["Al", 0.496, 0.01, 0.7856], ["O", 0.7976, 0.1171, 0.7433], ["Al", 0.0679, 0.0667, 0.9472], ["O", 0.4783, 0.2977, 0.7431], ["Al", 0.4602, 0.1922, 0.6184], ["Al", 0.2879, 0.3132, 0.6515], ["Al", 0.9374, 0.1318, 0.6345], ["Al", 0.0316, 0.3194, 0.711], ["Al", 0.8716, 0.3022, 0.9292], ["Al", 0.2609, 0.5372, 0.5714], ["Al", 0.833, 0.2277, 0.7094], ["N", 0.7731, 0.5425, 0.7332], ["Al", 0.4155, 0.7738, 0.859], ["O", 0.8677, 0.3715, 0.9804], ["N", 0.7436, 0.3474, 0.4666], ["Al", 0.0552, 0.4763, 0.6301], ["N", 0.382, 0.6357, 0.822], ["Al", 0.829, 0.406, 0.585], ["O", 0.9192, 0.2958, 0.7497], ["N", 0.8985, 0.4593, 0.8093], ["N", 0.0638, 0.0699, 0.6088], ["Al", 0.273, 0.991, 0.6382], ["O", 0.9385, 0.6301, 0.874], ["O", 0.0168, 0.2586, 0.4956], ["Al", 0.2899, 0.5054, 0.8243], ["Al", 0.7958, 0.6393, 0.6305], ["Al", 0.7507, 0.3973, 0.8258], ["Al", 0.7862, 0.8476, 0.6754], ["Al", 0.2465, 0.9683, 0.9029], ["Al", 0.2832, 0.8308, 0.5519], ["N", 0.1684, 0.6585, 0.449], ["N", 0.0192, 0.6043, 0.7516], ["Al", 0.8621, 0.5453, 0.9115], ["Al", 0.5541, 0.22, 0.7023], ["Al", 0.1601, 0.7449, 0.6304], ["Al", 0.3321, 0.1767, 0.9321], ["Al", 0.0397, 0.4564, 0.7804], ["N", 0.2326, 0.0618, 0.957], ["Al", 0.0214, 0.0016, 0.6912], ["N", 0.7016, 0.3022, 0.687], ["N", 0.1299, 0.5367, 0.8212], ["Al", 0.5293, 0.9549, 0.5143], ["N", 0.2782, 0.4488, 0.6866], ["N", 0.6178, 0.1318, 0.6206], ["O", 0.7599, 0.2351, 0.8177], ["Al", 0.5351, 0.6682, 0.6886], ["O", 0.0075, 0.6554, 0.5306], ["Al", 0.4129, 0.7235, 0.7726], ["N", 0.4266, 0.6631, 0.6491], ["Al", 0.815, 0.0114, 0.5228], ["Al", 0.024, 0.94, 0.7881], ["Al", 0.622, 0.5473, 0.7609], ["O", 0.7423, 0.4685, 0.8735], ["N", 0.8892, 0.9668, 0.6545], ["Al", 0.6529, 0.4132, 0.9127], ["O", 0.033, 0.7867, 0.6051], ["Al", 0.5721, 0.6238, 0.922], ["Al", 0.4257, 0.406, 0.7065], ["O", 0.1218, 0.2233, 0.8593], ["N", 0.0216, 0.5064, 0.4745], ["Al", 0.2811, 0.2516, 0.8592], ["N", 0.0902, 0.7807, 0.9472], ["O", 0.5034, 0.4717, 0.9144], ["N", 0.0109, 0.2187, 0.9477], ["Al", 0.5885, 0.9999, 0.6514], ["Al", 0.5289, 0.584, 0.6142], ["Al", 0.9135, 0.5881, 0.7056], ["Al", 0.6542, 0.4888, 0.4795], ["N", 0.1782, 0.6881, 0.6855], ["Al", 0.8389, 0.2828, 0.5074], ["O", 0.8655, 0.7054, 0.6738], ["Al", 0.4626, 0.0474, 0.8568], ["N", 0.8887, 0.4187, 0.5343], ["Al", 0.6984, 0.0032, 0.7391], ["O", 0.4682, 0.7847, 0.7209], ["Al", 0.1149, 0.6907, 0.7914], ["O", 0.9624, 0.5696, 0.9519], ["Al", 0.4309, 0.8067, 0.6236], ["N", 0.2569, 0.5777, 0.9507], ["Al", 0.2503, 0.9518, 0.4862], ["O", 0.927, 0.9608, 0.5568], ["N", 0.7155, 0.2719, 0.9227], ["O", 0.5523, 0.0013, 0.4662], ["Al", 0.0963, 0.3046, 0.9059], ["N", 0.77, 0.1631, 0.5331], ["O", 0.4848, 0.1905, 0.9502], ["O", 0.8932, 0.989, 0.4768], ["N", 0.9668, 0.4002, 0.8958], ["O", 0.4821, 0.6902, 0.9585], ["Al", 0.6636, 0.8206, 0.5848], ["Al", 0.8947, 0.7606, 0.8457], ["N", 0.2989, 0.1567, 0.6258], ["N", 0.3345, 0.1033, 0.8826], ["Al", 0.2887, 0.5895, 0.6583], ["N", 0.0347, 0.9099, 0.7358], ["N", 0.619, 0.0467, 0.8774], ["Al", 0.3266, 0.7462, 0.9451], ["O", 0.157, 0.8953, 0.5275], ["N", 0.0085, 0.4645, 0.6832], ["N", 0.3916, 0.3925, 0.4338], ["Al", 0.9136, 0.8897, 0.6051], ["N", 0.2627, 0.3206, 0.912], ["Al", 0.5486, 0.6049, 0.8301], ["O", 0.1735, 0.9437, 0.677], ["N", 0.2921, 0.6686, 0.5343], ["Al", 0.5303, 0.3794, 0.5629], ["N", 0.6561, 0.5844, 0.6515], ["Al", 0.8589, 0.5932, 0.7785], ["O", 0.3167, 0.2453, 0.4952], ["N", 0.9523, 0.9531, 0.9703], ["O", 0.7381, 0.8575, 0.7263], ["Al", 0.6296, 0.1394, 0.9262], ["N", 0.5107, 0.1528, 0.8133], ["Al", 0.4107, 0.3668, 0.4858], ["N", 0.3167, 0.8242, 0.8986], ["O", 0.1738, 0.4643, 0.5334], ["N", 0.4191, 0.4917, 0.583], ["N", 0.2453, 0.7771, 0.7672], ["N", 0.1781, 0.5819, 0.6152], ["Al", 0.6657, 0.105, 0.8265], ["N", 0.6013, 0.4473, 0.8058], ["N", 0.2745, 0.8455, 0.606], ["N", 0.982, 0.1775, 0.6863], ["N", 0.6566, 0.9548, 0.5476], ["Al", 0.6411, 0.1258, 0.5639], ["N", 0.808, 0.7214, 0.8034], ["N", 0.9125, 0.5354, 0.6077], ["N", 0.1477, 0.0599, 0.4622], ["N", 0.7587, 0.6178, 0.4852], ["N", 0.6672, 0.3866, 0.5923], ["N", 0.3459, 0.3562, 0.8244], ["Al", 0.9931, 0.4981, 0.8522], ["N", 0.3791, 0.3903, 0.9844], ["N", 0.5747, 0.6914, 0.7818], ["Al", 0.9526, 0.6745, 0.5785], ["Al", 0.3555, 0.4406, 0.9326], ["N", 0.6508, 0.8544, 0.6417], ["N", 0.9473, 0.0644, 0.8127], ["N", 0.7087, 0.0146, 0.9487], ["N", 0.6546, 0.968, 0.7902], ["N", 0.1847, 0.1422, 0.5458], ["N", 0.5311, 0.7195, 0.5763], ["Al", 0.8765, 0.1786, 0.7857], ["N", 0.4532, 0.2943, 0.664], ["Al", 0.4514, 0.6111, 0.5414], ["O", 0.1316, 0.3882, 0.7454], ["Al", 0.9843, 0.8776, 0.9166], ["N", 0.0824, 0.9975, 0.8966], ["Al", 0.1628, 0.1908, 0.598], ["O", 0.3752, 0.9891, 0.7513], ["Al", 0.4834, 0.3122, 0.7981], ["Al", 0.1619, 0.822, 0.7174], ["Al", 0.1551, 0.1867, 0.4947], ["O", 0.8559, 0.262, 0.6169], ["Al", 0.7251, 0.9395, 0.9003], ["N", 0.3555, 0.8511, 0.9878], ["Al", 0.0707, 0.077, 0.8474], ["N", 0.4178, 0.9118, 0.8242], ["N", 0.7169, 0.5463, 0.9432], ["Al", 0.3504, 0.1387, 0.5385], ["N", 0.4277, 0.9503, 0.6534], ["N", 0.5768, 0.0544, 0.7068], ["Al", 0.6999, 0.2726, 0.6307], ["N", 0.4824, 0.214, 0.5609], ["N", 0.3394, 0.8666, 0.4486], ["N", 0.5913, 0.5703, 0.4368], ["O", 0.1474, 0.3375, 0.6206], ["Al", 0.6937, 0.8043, 0.7796], ["N", 0.852, 0.855, 0.8875]]}, "structure_after_r2scan": {"lattice_angstrom": [[11.361, 0.0, 0.0], [0.0, 11.361, 0.0], [0.0, 0.0, 33.599]], "sites_fractional": [["Ge", 0.9953, 0.005, 0.4393], ["Ge", 0.292, 0.2803, 0.4085], ["Ge", 0.0536, 0.544, 0.4256], ["Ge", 0.2433, 0.753, 0.418], ["Ge", 0.4617, 0.9348, 0.426], ["Ge", 0.737, 0.278, 0.4186], ["Ge", 0.4802, 0.4961, 0.4051], ["Ge", 0.7141, 0.6612, 0.4348], ["Ge", 0.1258, 0.3833, 0.3803], ["Ge", 0.3775, 0.1009, 0.383], ["Ge", 0.0992, 0.8762, 0.3842], ["Ge", 0.3625, 0.6376, 0.3725], ["Ge", 0.6135, 0.3717, 0.3693], ["Ge", 0.8772, 0.1282, 0.3896], ["Ge", 0.6263, 0.8436, 0.3889], ["Ge", 0.8791, 0.6183, 0.3857], ["Ge", 0.9965, 0.2492, 0.3404], ["Ge", 0.237, 0.9937, 0.34], ["Ge", 0.9911, 0.7477, 0.339], ["Ge", 0.2481, 0.4998, 0.3349], ["Ge", 0.4884, 0.234, 0.3358], ["Ge", 0.7473, 0.9954, 0.3446], ["Ge", 0.505, 0.7521, 0.3365], ["Ge", 0.7564, 0.5014, 0.3373], ["Ge", 0.125, 0.125, 0.2959], ["Ge", 0.375, 0.375, 0.2959], ["Ge", 0.125, 0.625, 0.2959], ["Ge", 0.375, 0.875, 0.2959], ["Ge", 0.625, 0.125, 0.2959], ["Ge", 0.875, 0.375, 0.2959], ["Ge", 0.625, 0.625, 0.2959], ["Ge", 0.875, 0.875, 0.2959], ["Ge", 0.0, 0.0, 0.2536], ["Ge", 0.25, 0.25, 0.2536], ["Ge", 0.0, 0.5, 0.2536], ["Ge", 0.25, 0.75, 0.2536], ["Ge", 0.5, 0.0, 0.2536], ["Ge", 0.75, 0.25, 0.2536], ["Ge", 0.5, 0.5, 0.2536], ["Ge", 0.75, 0.75, 0.2536], ["Ge", 0.125, 0.375, 0.2113], ["Ge", 0.375, 0.125, 0.2113], ["Ge", 0.125, 0.875, 0.2113], ["Ge", 0.375, 0.625, 0.2113], ["Ge", 0.625, 0.375, 0.2113], ["Ge", 0.875, 0.125, 0.2113], ["Ge", 0.625, 0.875, 0.2113], ["Ge", 0.875, 0.625, 0.2113], ["Ge", 0.0, 0.25, 0.1691], ["Ge", 0.25, 0.0, 0.1691], ["Ge", 0.0, 0.75, 0.1691], ["Ge", 0.25, 0.5, 0.1691], ["Ge", 0.5, 0.25, 0.1691], ["Ge", 0.75, 0.0, 0.1691], ["Ge", 0.5, 0.75, 0.1691], ["Ge", 0.75, 0.5, 0.1691], ["Ge", 0.125, 0.125, 0.1268], ["Ge", 0.375, 0.375, 0.1268], ["Ge", 0.125, 0.625, 0.1268], ["Ge", 0.375, 0.875, 0.1268], ["Ge", 0.625, 0.125, 0.1268], ["Ge", 0.875, 0.375, 0.1268], ["Ge", 0.625, 0.625, 0.1268], ["Ge", 0.875, 0.875, 0.1268], ["Ge", 0.9978, 0.0042, 0.0848], ["Ge", 0.2481, 0.251, 0.0834], ["Ge", 0.9965, 0.5087, 0.0819], ["Ge", 0.2494, 0.7503, 0.0864], ["Ge", 0.511, 0.9966, 0.0839], ["Ge", 0.7481, 0.2522, 0.0836], ["Ge", 0.5075, 0.4925, 0.0855], ["Ge", 0.7545, 0.7452, 0.0835], ["Ge", 0.1311, 0.3908, 0.0403], ["Ge", 0.3807, 0.1213, 0.0444], ["Ge", 0.1342, 0.8858, 0.0458], ["Ge", 0.3904, 0.6327, 0.0495], ["Ge", 0.6292, 0.3753, 0.038], ["Ge", 0.8752, 0.1316, 0.0415], ["Ge", 0.653, 0.8833, 0.0398], ["Ge", 0.8843, 0.6431, 0.0345], ["Ge", 0.9883, 0.2748, 0.0017], ["Ge", 0.2812, 0.9768, 0.0028], ["Ge", 0.0071, 0.8083, 0.9948], ["Ge", 0.2871, 0.504, 0.0051], ["Ge", 0.4729, 0.267, 0.001], ["Ge", 0.791, 0.9955, 0.9915], ["Ge", 0.4933, 0.7735, 0.0077], ["Ge", 0.7657, 0.4943, 0.9959], ["N", 0.5162, 0.5078, 0.7151], ["N", 0.5424, 0.6825, 0.8749], ["O", 0.1522, 0.9858, 0.8125], ["Al", 0.0685, 0.9949, 0.5563], ["Al", 0.89, 0.552, 0.504], ["N", 0.509, 0.4492, 0.5121], ["O", 0.0148, 0.787, 0.8192], ["Al", 0.4328, 0.9231, 0.7071], ["Al", 0.1227, 0.5162, 0.7113], ["Al", 0.0331, 0.3873, 0.5137], ["Al", 0.2684, 0.9076, 0.7919], ["Al", 0.1169, 0.6255, 0.9453], ["Al", 0.1389, 0.6028, 0.503], ["Al", 0.6628, 0.4574, 0.6912], ["N", 0.8012, 0.742, 0.5903], ["N", 0.3622, 0.9591, 0.5267], ["Al", 0.4799, 0.9963, 0.7856], ["O", 0.7845, 0.0996, 0.7425], ["Al", 0.0597, 0.0579, 0.9482], ["O", 0.4619, 0.2815, 0.742], ["Al", 0.4465, 0.1775, 0.6179], ["Al", 0.2729, 0.2974, 0.6512], ["Al", 0.9265, 0.1168, 0.6347], ["Al", 0.0164, 0.3058, 0.7115], ["Al", 0.8634, 0.291, 0.9317], ["Al", 0.249, 0.5237, 0.5714], ["Al", 0.8188, 0.211, 0.7088], ["N", 0.7569, 0.529, 0.7327], ["Al", 0.404, 0.7616, 0.8586], ["O", 0.8643, 0.3655, 0.9822], ["N", 0.734, 0.3377, 0.4669], ["Al", 0.0419, 0.4616, 0.6301], ["N", 0.3671, 0.622, 0.8222], ["Al", 0.8186, 0.3903, 0.5845], ["O", 0.9025, 0.2809, 0.7491], ["N", 0.8809, 0.4446, 0.8091], ["N", 0.0497, 0.0556, 0.6074], ["Al", 0.2583, 0.9759, 0.638], ["O", 0.9237, 0.6176, 0.8769], ["O", 0.0079, 0.2467, 0.4937], ["Al", 0.2727, 0.4929, 0.8245], ["Al", 0.7809, 0.6245, 0.6302], ["Al", 0.7295, 0.3805, 0.8233], ["Al", 0.7734, 0.8337, 0.6756], ["Al", 0.2357, 0.9585, 0.9038], ["Al", 0.2702, 0.8165, 0.5514], ["N", 0.1621, 0.648, 0.4489], ["N", 0.0025, 0.5909, 0.7518], ["Al", 0.8855, 0.5357, 0.9205], ["Al", 0.5393, 0.2049, 0.7016], ["Al", 0.147, 0.7306, 0.6306], ["Al", 0.322, 0.1682, 0.9326], ["Al", 0.0244, 0.4448, 0.7812], ["N", 0.2249, 0.0504, 0.9571], ["Al", 0.0076, 0.9873, 0.6923], ["N", 0.6871, 0.2868, 0.6865], ["N", 0.1119, 0.5244, 0.8221], ["Al", 0.5186, 0.941, 0.5148], ["N", 0.2623, 0.433, 0.6865], ["N", 0.604, 0.1172, 0.6201], ["O", 0.7419, 0.2192, 0.8154], ["Al", 0.5188, 0.6542, 0.6885], ["O", 0.9986, 0.6413, 0.5314], ["Al", 0.3978, 0.7089, 0.7726], ["N", 0.4101, 0.6501, 0.649], ["Al", 0.8037, 0.9969, 0.5219], ["Al", 0.0101, 0.9277, 0.7893], ["Al", 0.6052, 0.533, 0.7597], ["O", 0.7117, 0.4427, 0.8698], ["N", 0.8775, 0.9528, 0.6548], ["Al", 0.6514, 0.3993, 0.9137], ["O", 0.0198, 0.7722, 0.6058], ["Al", 0.5788, 0.6133, 0.9211], ["Al", 0.4106, 0.3904, 0.7058], ["O", 0.1104, 0.215, 0.8609], ["N", 0.0152, 0.4958, 0.4745], ["Al", 0.2699, 0.2423, 0.8599], ["N", 0.0736, 0.7757, 0.9463], ["O", 0.5054, 0.4632, 0.919], ["N", 0.0062, 0.2119, 0.9492], ["Al", 0.5744, 0.985, 0.651], ["Al", 0.5127, 0.5735, 0.6144], ["Al", 0.8977, 0.5731, 0.7056], ["Al", 0.645, 0.4793, 0.48], ["N", 0.1628, 0.6734, 0.6856], ["Al", 0.8299, 0.2689, 0.5068], ["O", 0.8502, 0.6903, 0.6737], ["Al", 0.4483, 0.0356, 0.857], ["N", 0.8813, 0.404, 0.534], ["Al", 0.6824, 0.988, 0.739], ["O", 0.4516, 0.7702, 0.7207], ["Al", 0.0973, 0.6776, 0.7922], ["O", 0.9948, 0.5485, 0.9569], ["Al", 0.4145, 0.7925, 0.6227], ["N", 0.2715, 0.5791, 0.9515], ["Al", 0.2405, 0.9396, 0.4854], ["O", 0.9154, 0.9444, 0.5558], ["N", 0.7085, 0.2585, 0.9278], ["O", 0.5451, 0.9872, 0.4669], ["Al", 0.088, 0.2986, 0.9071], ["N", 0.7593, 0.1489, 0.532], ["O", 0.4742, 0.1817, 0.9509], ["O", 0.8829, 0.9773, 0.4754], ["N", 0.9543, 0.3911, 0.8979], ["O", 0.5022, 0.6921, 0.9593], ["Al", 0.6516, 0.8078, 0.5854], ["Al", 0.8778, 0.7465, 0.8471], ["N", 0.2854, 0.1412, 0.6255], ["N", 0.3225, 0.0948, 0.8832], ["Al", 0.2735, 0.5741, 0.6586], ["N", 0.0216, 0.8966, 0.737], ["N", 0.606, 0.0377, 0.8779], ["Al", 0.3493, 0.7409, 0.9447], ["O", 0.1461, 0.882, 0.5263], ["N", 0.9939, 0.4504, 0.6832], ["N", 0.391, 0.3826, 0.4334], ["Al", 0.9017, 0.8766, 0.6049], ["N", 0.2555, 0.3149, 0.9128], ["Al", 0.5341, 0.5871, 0.8297], ["O", 0.1589, 0.9289, 0.6772], ["N", 0.2806, 0.6546, 0.5342], ["Al", 0.5187, 0.3667, 0.5629], ["N", 0.6405, 0.5694, 0.6506], ["Al", 0.8419, 0.5791, 0.7785], ["O", 0.3054, 0.2333, 0.4936], ["N", 0.9409, 0.9477, 0.9709], ["O", 0.7233, 0.8426, 0.7264], ["Al", 0.6185, 0.1286, 0.9274], ["N", 0.4944, 0.1386, 0.813], ["Al", 0.4014, 0.355, 0.4856], ["N", 0.3109, 0.8162, 0.8997], ["O", 0.1652, 0.4493, 0.5331], ["N", 0.408, 0.4797, 0.5828], ["N", 0.2296, 0.7621, 0.7677], ["N", 0.1651, 0.5674, 0.6151], ["Al", 0.6492, 0.0913, 0.8258], ["N", 0.5817, 0.432, 0.8028], ["N", 0.259, 0.8317, 0.6055], ["N", 0.9703, 0.1626, 0.6866], ["N", 0.6464, 0.9416, 0.5477], ["Al", 0.6305, 0.1136, 0.5632], ["N", 0.7921, 0.7062, 0.8045], ["N", 0.8989, 0.5208, 0.6076], ["N", 0.1389, 0.0472, 0.4611], ["N", 0.7532, 0.606, 0.4854], ["N", 0.6577, 0.3677, 0.5908], ["N", 0.3313, 0.3449, 0.8241], ["Al", 0.9703, 0.4851, 0.8526], ["N", 0.3732, 0.3813, 0.9852], ["N", 0.5591, 0.6762, 0.7814], ["Al", 0.9405, 0.6602, 0.579], ["Al", 0.355, 0.4329, 0.9334], ["N", 0.6402, 0.8418, 0.6418], ["N", 0.9357, 0.0548, 0.8132], ["N", 0.6943, 0.0016, 0.9498], ["N", 0.6384, 0.9537, 0.7901], ["N", 0.1734, 0.1275, 0.545], ["N", 0.5159, 0.709, 0.5766], ["Al", 0.8615, 0.1641, 0.785], ["N", 0.4379, 0.2795, 0.6634], ["Al", 0.4395, 0.5978, 0.5413], ["O", 0.115, 0.3763, 0.7459], ["Al", 0.9704, 0.8721, 0.9163], ["N", 0.0711, 0.99, 0.8971], ["Al", 0.1503, 0.1751, 0.5972], ["O", 0.3597, 0.9742, 0.7511], ["Al", 0.4673, 0.299, 0.797], ["Al", 0.1468, 0.8071, 0.718], ["Al", 0.1449, 0.1732, 0.494], ["O", 0.8441, 0.2454, 0.6169], ["Al", 0.7109, 0.9298, 0.901], ["N", 0.3635, 0.8471, 0.9873], ["Al", 0.0592, 0.0687, 0.8478], ["N", 0.4033, 0.8993, 0.8243], ["N", 0.7277, 0.5335, 0.9427], ["Al", 0.3386, 0.1252, 0.5376], ["N", 0.4139, 0.9349, 0.6528], ["N", 0.5617, 0.0395, 0.7062], ["Al", 0.688, 0.257, 0.6303], ["N", 0.4693, 0.2014, 0.5604], ["N", 0.333, 0.8562, 0.4482], ["N", 0.5853, 0.5641, 0.4375], ["O", 0.1343, 0.3221, 0.6202], ["Al", 0.6785, 0.789, 0.7799], ["N", 0.8375, 0.8462, 0.888]]}, "definitions": "The barrier for holes is the channel's valence edge less the insulator's, and that for electrons is the insulator's conduction edge less the channel's. By our own rule, the glass's valence edge passes over one filled level for every 20 anions, which in oxides usually puts it 0.2 to 0.7 eV under the highest, and with nitrogen can put it further. Its conduction edge passes over up to as many empty levels that are spread over fewer than ten atoms.", "notes_on_the_results": {"why_null": "Most of this design's stacks have no gap, so charge can cross their interfaces and pin the line-up. The mean barriers are left null, as are those of each stack with no gap."}, "run_times": ["r²SCAN and HSE06 on the channel's crystal in our DFT code (8 atoms): 44 s on 16 vCPUs (Intel Xeon).", "melt, quench and vibrations of the glass with PET-MAD, 6 runs (135 atoms): 2,981 to 3,969 s each on 4 vCPUs (AMD EPYC).", "r²SCAN relaxation of the glass in our DFT code, 6 runs (135 atoms): 101 to 313 s each on 16 vCPUs (AMD EPYC, Intel Xeon).", "levels of the glass in our DFT code, once with HSE06 and twice with dielectric-dependent PBE0, 6 runs (135 atoms): 125 to 267 s each on 16 vCPUs (AMD EPYC).", "melt and quench of the insulator on the channel with PET-MAD, 10 runs (273 atoms): 662 to 1,898 s each on 16 vCPUs (AMD EPYC, Intel Xeon).", "r²SCAN relaxation of the stack in our DFT code, 10 runs (273 atoms): 222 to 711 s each on 16 vCPUs (AMD EPYC, Intel Xeon)."]}